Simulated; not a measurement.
{"formula": "RbHgBrCl2", "space_group": "Cmcm", "property": "band gap", "method": {"name": "HSE06, without phonons or spin–orbit coupling, but for the values that name the coupling", "program": "dft", "known_error": "In our tests on 150 semiconductors to which it gave 1 to 4 eV, HSE06 missed the measured gap by 0.3 eV on average, and was up to about 1 eV too narrow in ionic ones."}, "notes": ["The change that spin–orbit coupling makes to the gap is from HSE06 made self-consistent with it.", "In our tests on 16 gaps under 4 eV, HSE06 with the coupling was 0.2 eV narrower than measured on average, and it can be 1 eV narrower in an ionic crystal.", "Coordinates of k are in the reciprocal axes of the conventional cell."], "structure": {"cell": {"a": 4.386, "b": 16.229, "c": 8.757}, "sites": [["Rb", "4c", 0, 0.2923, 0.25], ["Hg", "4a", 0, 0, 0], ["Br", "4c", 0, 0.5044, 0.25], ["Cl", "8f", 0, 0.1482, 0.5027]], "relaxed_in": "r²SCAN+rVV10", "starting_structure": "a calculated one from the Alexandria database"}, "values": {"band_gap_eV": 2.87, "gap_type": "indirect", "valence_top_at": "zone-boundary point k = (0, 1, 0)", "conduction_bottom_at": "Γ", "least_direct_gap_eV": 3.07, "least_direct_gap_at": "Γ", "band_gap_with_spin_orbit_eV": 2.8, "least_direct_gap_with_spin_orbit_eV": 2.95}, "ground_state": {"method": "r²SCAN+rVV10", "program": "dft", "energy_above_hull_meV_per_atom": 33, "band_gap_eV": 2.15, "band_gap_with_spin_orbit_eV": 2.09, "magnetic_order": "none"}, "run_times": {"this_property": ["HSE06 single point with band energies, 2 runs (10 atoms): 10 s (10 k-points, bands at 1 k-point) and 24 s (48 k-points, bands at 2 k-points) on 16 vCPUs (Intel Xeon).", "HSE06+SOC single point with band energies (10 atoms, 10 k-points, bands at 1 k-point): 36 s on 16 vCPUs (Intel Xeon).", "Together these used 19 vCPU-minutes."]}}